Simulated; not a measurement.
{"formula": "Er2Au2In", "space_group": "P4/mbm", "property": "electric field gradients and quadrupole couplings", "method": {"name": "r²SCAN", "program": "our DFT code", "known_error": "These runs use's own PAW data, which differ from the ground state's."}, "notes": ["The gradients are for atoms at rest. Vzz is the tensor's principal value of largest size. A coupling is the size of eQVzz/h, for the isotope's tabulated quadrupole moment Q (Stone, IAEA, INDC(NDS)-0833, 2021).", "Spin–orbit coupling is left out, which can move the gradients at and beside Au and In. In our tests it moved some heavy elements' by next to nothing, and Bi's in Bi₂Se₃ by over half.", "In our tests on five metals of lanthanides with 4f in the core, each relaxed in both codes, our DFT code's and VASP's gradients at atoms other than the lanthanide and Pt differed by up to a quarter, and small ones and their asymmetries by more.", "Any hyperfine field from the 4f moments of Er is left out.", "The remaining notes are on the crystal's structure and ground state.", "Er is calculated as trivalent, with its 4f electrons held in the core, so their moment and levels are left out. Its PAW file is pslibrary's, regenerated with an added f projector that was set by agreement with VASP.", "The ground state's values with spin–orbit coupling are our DFT code's without it, plus the changes that VASP finds in r²SCAN, since our DFT code can't add it with our PAW files that hold 4f electrons in the core."], "caution": "Some of these results are doubtful; see the notes after them.", "values": {"sites": {"Er": {"Vzz_1e21_V_per_m2": null}, "Au": {"Vzz_1e21_V_per_m2": 18.3, "asymmetry": 0.78, "Vzz_axis": "along c", "isotope": "197Au", "quadrupole_coupling_size_MHz": 243, "highest_NQR_line_MHz": 133}, "In": {"Vzz_1e21_V_per_m2": 6.97, "asymmetry": 0.0, "isotope": "115In", "quadrupole_coupling_size_MHz": 130, "highest_NQR_line_MHz": 21.7}}}, "structure": {"cell": {"a": 7.861, "c": 3.659}, "sites": [["Er", "4g", 0.1683, 0.6683, 0], ["Au", "4h", 0.3707, 0.8707, 0.5], ["In", "2b", 0, 0, 0.5]], "relaxed_in": "r²SCAN", "starting_structure": "a calculated one from the Materials Project"}, "ground_state": {"method": "r²SCAN", "program": "our DFT code", "energy_above_hull_meV_per_atom": 0, "magnetic_order_without_4f_moments": "none"}, "notes_on_the_results": {"notes": ["In 10²¹ V/m², Vzz comes out as +12.4 (asymmetry 0.77) at Er. That isn't given as a value, since the 4f electrons are frozen as a round shell, which leaves out their own gradient.", "By Löwdin's projections in our DFT code, Au's d orbitals hold 9.55 electrons, and dxy + dx²−y² − (dxz + dyz)/2 − dz² is 0.00, with z along the axis of Vzz. These counts move charge from anions to cations, so they compare only between sites with like neighbours, and to about 0.03 electron. A positive imbalance makes Vzz more positive, but uneven p orbitals, which aren't counted, often outweigh it.", "The gradient at Au is less sure than the known error says. Those of linear gold(I) were 11 to 38% too small, and those of square-planar gold(III) up to 1.9 mm/s off, most of all where the measured one is near zero.", "At In, a coarser mesh of k-points may change the gradient by up to a quarter, or by 0.04 × 10²¹ V/m² where it is small."]}, "run_times": {"this_property": ["Our DFT code, r²SCAN single point with electric field gradients (10 atoms, 1,782 k-points): 2.8 min on 4 vCPUs (Intel Xeon).", "Our DFT code, r²SCAN single point with electric field gradients on a coarser k-mesh as a check (10 atoms, 792 k-points): 54 s on 4 vCPUs (Intel Xeon).", "Our DFT code, r²SCAN single point (10 atoms, 400 k-points): 31 s on 4 vCPUs (AMD EPYC).", "Together these used 17 vCPU-minutes."]}}